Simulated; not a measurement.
{"formula": "Ce3CdAlS7", "space_group": "P6_3", "property": "a calculation that gave no result", "of": {"calculation": "a slab", "settings": {"faces": 3, "most_electrons": 3000, "hybrid_electrons": 1200, "states": true, "thickness": 12, "hybrid": true}, "face": "(0 0 0 1)", "cut": "2 of 2"}, "method": {"name": "a slab, for the crystal as relaxed in r²SCAN", "program": "dft"}, "notes": ["The remaining notes are on the crystal's structure and ground state.", "r²SCAN leaves the 4f electron of trivalent Ce at the Fermi level, which can make an insulator a metal. A partly filled 4f shell has several states in r²SCAN, and a calculation can end in one that is up to 0.1 eV per atom above the lowest.", "r²SCAN can choose the wrong magnetic order, or give one to a crystal that really has none."], "caution": "Some of these results are doubtful; see the notes after them.", "structure": {"cell": {"a": 10.148, "c": 6.204}, "sites": [["Ce", "6c", 0.142, 0.3783, 0], ["Cd", "2a", 0, 0, 0.2911], ["Al", "2b", "1/3", "2/3", 0.421], ["S", "2b", "1/3", "2/3", 0.782], ["S", "6c", 0.0985, 0.2502, 0.556], ["S", "6c", 0.1018, 0.5809, 0.2712]], "relaxed_in": "r²SCAN", "starting_structure": "a calculated one from the Materials Project"}, "ground_state": {"method": "r²SCAN", "program": "dft", "energy_above_hull_meV_per_atom": 20, "magnetic_order": "ferromagnetic", "kind_of_order_is_decided_in_this_method": false}, "notes_on_the_results": {"notes": ["Those differ slightly, which adds to the error of any difference between the runs, and can by itself fail a check.", "The slab of (0 0 0 1) gave no values. A run needed more time or memory than it was given.", "The remaining notes are on the crystal's structure and ground state.", "The magnetic order is undecided, since the runs disagree on how the lowest states rank.", "Beside the open 4f shell of trivalent Ce, the gap in r²SCAN usually opens at the 4f levels, and one of this size was typically a third of HSE06's in our tests."]}, "run_times": {"this_calculation": ["The learned potential PET-OMat, first guess at the structure, which DFT may not use (24 atoms): 9 s on 4 vCPUs (AMD EPYC).", "The learned potential PET-OMat, screening and relaxations of candidate slabs, 4 runs: from 2.1 min (at most 96 atoms, 1 face) to 7.2 min (at most 96 atoms, 12 faces) on 16 vCPUs, summing to 15 min.", "r²SCAN single point, 5 runs (spin-polarised): from 3.4 min (24 atoms, 60 k-points) to 33 min (120 atoms, 6 k-points, cell with vacuum) on 16 vCPUs, summing to 77 min.", "r²SCAN single point, 5 runs (spin-polarised, cell with vacuum): from 23 min (72 atoms, 54 k-points) to 1.8 h (120 atoms, 24 k-points) on 32 vCPUs (Intel Xeon), summing to 4.6 h.", "r²SCAN single point (24 atoms, 456 k-points, spin-polarised): 45 s on one H100 GPU.", "r²SCAN relaxation in a fixed cell, 2 runs (72 atoms, spin-polarised, cell with vacuum): 22 min (12 k-points, 6 steps) and 76 min (6 k-points, 28 steps) on 16 vCPUs (Intel Xeon).", "r²SCAN relaxation in a fixed cell (120 atoms, 12 k-points, spin-polarised, cell with vacuum, 7 steps): 47 min on 32 vCPUs (Intel Xeon).", "r²SCAN single point with band energies (120 atoms, 24 k-points, bands at 14 k-points, spin-polarised, cell with vacuum): 86 min on 32 vCPUs (Intel Xeon).", "HSE06 single point with band energies (24 atoms, 16 k-points, bands at 4 k-points, spin-polarised): 38 min on 16 vCPUs (AMD EPYC).", "r²SCAN single point with band energies (24 atoms, 16 k-points, bands at 1 k-point, spin-polarised): 14 min on 4 vCPUs (AMD EPYC).", "r²SCAN single point with band energies (24 atoms, 45 k-points, bands at 1 k-point, spin-polarised): 14 min on 16 vCPUs (Intel Xeon).", "HSE06 single point, with its SCF unconverged, 2 runs (72 atoms, 4 k-points, spin-polarised, cell with vacuum): 95 min to 2.3 h each on 32 vCPUs (Intel Xeon).", "r²SCAN single point, with its SCF unconverged (24 atoms, 60 k-points, spin-polarised): 18 min on 4 vCPUs (AMD EPYC 9R45).", "r²SCAN single point, with its SCF unconverged, 5 runs (spin-polarised): from 31 min (72 atoms, 9 k-points, cell with vacuum) to 2.5 h (72 atoms, 36 k-points, cell with vacuum) on 16 vCPUs, summing to 5.3 h.", "r²SCAN single point, 3 runs (spin-polarised): from 11 min (24 atoms, 54 k-points) to 91 min (48 atoms, 15 k-points, cell with vacuum) on 16 vCPUs, summing to 2.1 h.", "r²SCAN single point, 2 runs (spin-polarised): 2.1 h (24 atoms, 432 k-points) and 3.5 h (72 atoms, 9 k-points, cell with vacuum) on 32 vCPUs (Intel Xeon).", "r²SCAN relaxation in a fixed cell, with its SCF unconverged (48 atoms, 12 k-points, spin-polarised, cell with vacuum): 24 min on 16 vCPUs (Intel Xeon).", "r²SCAN relaxation in a fixed cell (48 atoms, 12 k-points, spin-polarised, cell with vacuum, 8 steps): 2.2 h on 32 vCPUs (Intel Xeon).", "r²SCAN single point, unfinished (72 atoms, 9 k-points, spin-polarised, cell with vacuum): 5.0 h on 32 vCPUs (Intel Xeon).", "r²SCAN single point, out of memory (72 atoms, 36 k-points, spin-polarised, cell with vacuum): 3 s on 32 vCPUs (Intel Xeon).", "r²SCAN single point with band energies, with its SCF unconverged (24 atoms, 45 k-points, bands at 1 k-point, spin-polarised): 10 min on 16 vCPUs (Intel Xeon).", "Together these used 948 vCPU-hours and 45 s of an H100."]}}